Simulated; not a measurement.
{"formula": "K2Ti6O13", "space_group": "C2/m", "property": "an insulator's band gap by Slater's half-occupation idea, a semilocal stand-in for GW", "method": {"name": "the DFT-1/2 method, starting from the crystal as relaxed in r²SCAN", "program": "VASP 6.6.1; Quantum ESPRESSO 7.5 for the free atoms' tabulated potentials", "run_in": "PBEsol-1/2", "in_general": "Ferreira, Marques and Teles's method (2008) adds to PBEsol the change in an atom's potential on losing half an electron, cut off to give the widest gap. It is self-consistent, without spin–orbit coupling. Against Tran and Blaha's measured gaps (2017), ours average 0.3 eV too wide for 32 semiconductors (at worst 1.0), and too narrow for five wide-gap oxides (0.5), seven wide-gap halides (1.0), and copper(I) oxide and halides (0.9). Quantum ESPRESSO's atomic code gives that change in the potential, and VASP the levels. Our own scripts trim the change, add it to the PAW data, choose the shells and radii, and find the band edges.", "caveats": ["Its base functional and its rule for d shells were kept here partly because the alternatives overshot measured gaps further, and this crystal may have been among those compared."]}, "values": {"band_gap_in_PBEsol-1/2_in_eV": 4.27, "excess_of_the_least_direct_gap_over_the_band_gap_in_PBEsol-1/2_in_eV": 0.07}, "structure": {"cell": {"a": 15.625, "b": 3.787, "c": 9.138, "beta": 99.81}, "sites": [["K", "4i", 0.4545, 0, 0.2448], ["Ti", "4i", 0.1146, 0, 0.0965], ["Ti", "4i", 0.1709, 0, 0.4376], ["Ti", "4i", 0.2319, 0, 0.7761], ["O", "2a", 0, 0, 0], ["O", "4i", 0.0779, 0, 0.2908], ["O", "4i", 0.1346, 0, 0.6159], ["O", "4i", 0.1669, 0, 0.9157], ["O", "4i", 0.2392, 0, 0.2406], ["O", "4i", 0.2965, 0, 0.5716], ["O", "4i", 0.3581, 0, 0.887]], "relaxed_in": "r²SCAN", "starting_structure": "a measured one from the Crystallography Open Database"}, "notes_on_the_results": {"notes": ["Band gap in PBEsol-1/2, by VASP, on the structure that r²SCAN gave: 4.27 eV, indirect, from the zone-boundary point k = (0.5, 0.5, 0) to Γ. The least direct gap is 4.33 eV, at the zone-boundary point k = (0.5, 0.5, −0.5). Here k is in the reciprocal axes of the conventional cell.", "In plain PBEsol, the valence top's projection on the atoms' orbitals is 93% O p. Half an electron was taken from O 2p.", "The radius was scanned on a coarser k-mesh, where plain PBEsol gives a gap of 2.88 eV. With O 2p's potential cut off at 1.24, 1.45 and 1.70 Å, the gap is 4.06, 4.27 and 4.07 eV, so 1.45 Å was taken.", "With the correction, the projection is 95% O p at the valence top, and 96% Ti d at the conduction bottom.", "Band gap in r²SCAN itself, by our DFT code in the ground state: 3.29 eV, indirect, from the zone-boundary point k = (0.5, 0.5, −0.5) to Γ."]}, "run_times": {"this_calculation": ["VASP, PBEsol-1/2 ground state and band-edge search, with the coarser runs that choose the correction (21 atoms, 36 k-points): 19 min on 16 vCPUs (Intel Xeon)."]}}